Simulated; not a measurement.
{"formula": "La5CO4", "space_group": "Immm", "property": "optical response and colour of a metal", "method": {"name": "r²SCAN", "program": "dft", "known_error": "In our tests on 21 metals, its reflectance near 633 nm missed the measured one by 4 percentage points in the median, but by 19 to 28 in copper, TiN and AuAl₂, and in an earlier test by 38 in VN."}, "notes": ["The spectrum is that of independent particles, without local fields or spin–orbit coupling. The free electrons' damping isn't calculated, but taken as 0.1 eV. The transitions between bands are smeared by 0.1 eV, and their lifetimes, which would smooth peaks and dips, are left out.", "A reflectance is a flat surface's at normal incidence, and the colour is that of its mirror reflection in daylight. They and ε are means over polarisations. The film is free-standing and has that mean ε, and the sunlight is AM1.5G. The sphere is far smaller than the wavelength, and a value for a range is a mean over photon energy. The dip is the lowest clear local minimum from 390 to 750 nm, and its place is only rough.", "r²SCAN misplaces the f levels of La, so the transitions from or to them are unreliable.", "The lowest plasmon is taken as the first energy at which ε₁ rises through zero with an ε₂ under 2, or under 5 if that zero is sharp. The strongest peak of energy loss can lie far higher. Over 8 eV ε₁ often grazes zero, so the plasmon can be many eV wide, and another zero could have counted. Its energy hasn't been tested against measurement."], "caution": "The crystal's structure or ground state is in some doubt; see the notes after the results.", "structure": {"cell": {"a": 3.715, "b": 5.223, "c": 18.409}, "sites": [["La", "2a", 0, 0, 0], ["La", "4i", 0, 0, 0.1996], ["La", "4i", 0, 0, 0.3999], ["C", "2d", 0.5, 0, 0.5], ["O", "4j", 0.5, 0, 0.1021], ["O", "4j", 0.5, 0, 0.2933]], "relaxed_in": "r²SCAN", "starting_structure": "a calculated one from the Alexandria database"}, "values": {"unscreened_plasma_energy_of_free_electrons_eV": 4.76, "least_unscreened_plasma_energy_over_polarisations_eV": 4.2, "polarisation_of_plasmon_and_onset": "along b", "lowest_plasmon_eV": 12.88, "interband_onset_eV": null, "reflectance_percent": {"450 nm": 17, "550 nm": 28, "633 nm": 46, "650 nm": 49}, "permittivity_at_633_nm": {"ε1": -2.2, "ε2": 3.7}, "dip_in_reflectance": {"wavelength_nm": 400, "reflectance_percent": 15}, "interband_ε2": {"0.5 eV": 24, "0.75 eV": 12, "1 eV": 6.2, "1.25 eV": 3.9, "1.5 eV": 3.4, "2 eV": 3.3, "3 eV": 2.6, "5 eV": 2.7}, "plasmonic_quality_−ε1/ε2_at_633_nm": 0.6, "colour_CIELAB": {"L*": 62, "a*": 12, "b*": 21, "C*": 24}, "sunlight_absorbed_by_an_opaque_piece_percent": 44, "daylight_through_a_10_nm_film_percent": 71, "width_of_hyperbolic_range_eV": 0.0, "absorption_of_a_small_sphere_in_water_um2_per_um3": {"400 to 700 nm": 36, "700 to 1350 nm": 17}, "mean_interband_ε2_from_800_to_2500_nm": 8.5}, "ground_state": {"method": "r²SCAN", "program": "dft", "energy_above_hull_meV_per_atom": 25, "magnetic_order": "none"}, "notes_on_the_results": {"notes": ["The free electrons' plasma energy is 4.76 eV (4.8 along a, 5.2 along b and 4.2 along c). The plasmon is given for light polarised along b, where the crystal conducts best. That polarisation's ε₁ first rises through zero at 2.72 eV, but with an ε₂ of 3.6 that is too damped to count as a plasmon. With such a loss a zero counts only if its width is under a fifth of its energy, and this one's width is 2.19 eV. The lowest zero that is sharp, or has little loss, is the plasmon at 12.88 eV.", "Up to 8 eV, the mean ε₂ of the transitions between bands has a local peak of 3.6 at 3.7 eV. For light polarised along b, the ε₂ of the transitions between bands is already over 1 at 0.3 eV, the lowest energy that is looked at, so no onset is given. A clear window, in which it stays under 1 just above the plasmon, is looked for only where the plasmon lies under 5 eV.", "At 633 nm, depending on the polarisation, it reflects 43% along a, 46% along b and 48% along c, a contrast of 5 points.", "Between 0.5 and 5 eV, a small sphere of it in water absorbs with its most prominent peak at 1.84 eV, where its cross-section for each volume is 58 μm² per μm³ and ε is −3.3 + 2.4i for the polarisation that absorbs most. The sphere's plasmon needs ε₁ near −3.5 and a small ε₂.", "From 2.20 eV to 2.71 eV, ε₁ is negative for one polarisation and positive for another. But to count as hyperbolic it has to be larger in size than ε₂ in both, and no such range is 0.05 eV wide. Within that stretch it comes nearest at 2.32 eV, where ε is −0.14 + 2.5i along a, −1.0 + 4.2i along b and 0.67 + 2.8i along c.", "The remaining notes are on the crystal's structure and ground state.", "Another structure of this formula, one built by analogy with a form of Ce₅CO₄, in space group I4/m, lies 22 meV per atom below the crystal."]}, "run_times": {"this_property": ["r²SCAN single point with independent-particle optics (10 atoms, 336 k-points, 113 empty bands): 29 min on 16 vCPUs (AMD EPYC)."]}}